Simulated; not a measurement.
{"formula": "Y4Sb2Te", "space_group": "I-42d", "property": "Bader charges", "method": {"name": "r²SCAN+rVV10, with Bader's analysis of the density", "program": "our DFT code", "known_error": "In our tests on over 100 crystals, our DFT code's and VASP's mean charges of an element differed by 0.01 e in the median, and by about 0.3 e at most, in perchlorates, where our DFT code's match a calculation with all the electrons."}, "notes": ["A Bader charge is not an oxidation state: in a salt it's usually smaller, and in an alloy it also counts how the atoms share the space.", "Our own script averages the atoms' charges, and gives any maximum of the density on a bond between two like atoms of a non-metal or metalloid to those atoms.", "Electrons between the atoms, as in an electride, count as an atom's unless the density has a maximum there.", "The values leave out spin–orbit coupling."], "caution": "The crystal's structure or ground state is in some doubt; see the notes after the results.", "values": {"mean_charges_e": {"Y": 1.45, "Sb": -2.04, "Te": -1.71}, "mean_basin_volumes_Å3": {"Y": 18.1, "Sb": 40.2, "Te": 38.6}}, "structure": {"cell": {"a": 9.143, "c": 9.162}, "sites": [["Y", "16e", 0.0732, 0.1774, 0.3046], ["Sb", "8d", 0.3726, 0.25, 0.125], ["Te", "4a", 0, 0, 0]], "relaxed_in": "r²SCAN+rVV10", "starting_structure": "a calculated one from the Alexandria database"}, "ground_state": {"method": "r²SCAN+rVV10", "program": "our DFT code", "energy_above_hull_meV_per_atom": 69, "magnetic_order": "ferromagnetic"}, "notes_on_the_results": {"notes": ["The remaining notes are on the crystal's structure and ground state.", "DFT often gives a metal weak moments that the real one lacks, so this one's may not be real."]}, "run_times": {"this_property": ["Our DFT code, r²SCAN+rVV10 single point with Bader charges (14 atoms, 256 k-points, spin-polarised): 1.8 min on 16 vCPUs (Intel Xeon)."]}}